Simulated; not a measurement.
{"material": "amorphous Mg₀.₆Zn₀.₄O₁ on GaN", "family": "amorphous insulators on GaN and silicon carbide", "design": {"channel": "GaN", "host": "Mg", "guest": "Zn", "share": 0.4, "nitrogen": 0}, "what": "one cell of amorphous Mg₀.₆Zn₀.₄O₁", "formula": "Mg41Zn27O68", "method": "Quenched from the melt with the learned potential PET-MAD, which also gave the vibrations, and relaxed with its cell in r²SCAN (our DFT code). The gap with vibrations is from one snapshot, so its difference from the gap at rest is noisy. A gap is at Γ. It passes over one filled level for every 20 anions, and up to as many empty ones that are spread over fewer than ten atoms. The optical permittivity is from r²SCAN in VASP.", "check_against_measurements": {"summary": "Barriers for holes were compared with 18 photoemission values from three groups, mostly of simple oxides on GaN. A change of insulator within one group's values was 0.63 eV off, against 1.03 eV for predicting no change, but among the metal oxides alone it was hardly better than predicting no change. Barriers for electrons failed the same check (1.6 eV off, no better than no change), and oxynitrides, the interface's own dipole and the other properties are unchecked.", "properties": {"barrier for holes": {"bar": "missed, with an error in a change of 0.63 eV, where 0.5 was allowed and predicting no change gives 1.03", "least_change_taken_as_resolved": "0.65 eV"}}, "failed": {"barrier for electrons": "an error in a change of 1.63 eV, against a bar of 0.50 and 1.60 for predicting no change"}}, "caveats": ["The hybrid's gaps of these glasses can miss those of real films by about 2 eV either way. Silica's is 9.9 eV against a measured 8.9 (Afanas'ev and Stesmans, 2000), and MgO's barriers on GaN are 2.3 eV for holes and 0.1 for electrons, against a measured 1.2 and 2.8 (Supardan and colleagues, 2019)."], "caution": "Some of these results are doubtful; see the notes after them.", "quench_ps": 14.4, "partly_crystallised": false, "density_g_cm3": 3.918, "optical_permittivity_zz": 3.372, "gap_ev": {"r2scan": 2.123, "hse06": 3.21, "dielectric_dependent_pbe0": 4.374, "dielectric_dependent_pbe0_with_vibrations": 4.227}, "cations": {"Mg": {"anions_around": 4.537, "median_bond_angstrom": 2.016}, "Zn": {"anions_around": 3.815, "median_bond_angstrom": 1.971}}, "largest_force_left_ev_angstrom": 0.029, "structure_from_learned_potential": {"lattice_angstrom": [[11.787, 0.0, 0.0], [0.0, 11.787, 0.0], [0.0, 0.0, 11.787]], "sites_fractional": [["Mg", 0.5438, 0.8423, 0.9594], ["O", 0.5539, 0.8349, 0.7966], ["Zn", 0.3079, 0.1938, 0.1791], ["Mg", 0.3195, 0.0149, 0.5474], ["Mg", 0.4176, 0.8493, 0.7085], ["Zn", 0.4619, 0.5798, 0.0983], ["O", 0.1775, 0.9511, 0.4657], ["O", 0.9702, 0.9523, 0.9452], ["O", 0.939, 0.992, 0.6221], ["O", 0.4829, 0.4615, 0.8143], ["Mg", 0.6424, 0.4956, 0.7688], ["O", 0.9674, 0.4702, 0.7445], ["Zn", 0.3275, 0.8469, 0.97], ["Mg", 0.137, 0.3147, 0.3927], ["Mg", 0.7576, 0.6669, 0.0213], ["O", 0.6852, 0.2576, 0.0449], ["Zn", 0.7571, 0.1462, 0.1352], ["Mg", 0.2486, 0.5594, 0.5565], ["Mg", 0.8417, 0.1264, 0.6441], ["O", 0.2998, 0.9223, 0.2197], ["Zn", 0.9281, 0.1889, 0.4306], ["Mg", 0.0241, 0.6538, 0.4515], ["O", 0.1804, 0.0919, 0.8897], ["O", 0.6929, 0.8154, 0.0155], ["Zn", 0.8634, 0.3625, 0.2258], ["Mg", 0.1641, 0.5856, 0.2728], ["O", 0.8408, 0.2701, 0.5582], ["Mg", 0.7249, 0.4185, 0.9982], ["Zn", 0.1235, 0.4497, 0.8072], ["O", 0.101, 0.5132, 0.0944], ["Mg", 0.1407, 0.9333, 0.8801], ["O", 0.4181, 0.2436, 0.9126], ["O", 0.7941, 0.8314, 0.2915], ["O", 0.2485, 0.6851, 0.1738], ["O", 0.4148, 0.5191, 0.5073], ["Mg", 0.793, 0.4014, 0.458], ["O", 0.3337, 0.649, 0.6922], ["Zn", 0.5145, 0.1552, 0.3293], ["O", 0.1177, 0.6906, 0.5944], ["O", 0.5073, 0.2843, 0.6246], ["O", 0.8024, 0.9987, 0.1077], ["Mg", 0.6117, 0.3153, 0.2076], ["O", 0.2299, 0.4239, 0.2859], ["O", 0.6775, 0.1168, 0.6568], ["O", 0.3759, 0.8543, 0.5481], ["O", 0.7779, 0.6148, 0.1747], ["O", 0.1957, 0.1712, 0.2919], ["O", 0.9217, 0.6581, 0.9767], ["Zn", 0.3864, 0.4214, 0.3149], ["Mg", 0.4063, 0.6376, 0.3898], ["Mg", 0.2049, 0.6298, 0.0195], ["O", 0.6238, 0.636, 0.6732], ["O", 0.9669, 0.1692, 0.0785], ["Zn", 0.3901, 0.771, 0.2051], ["Mg", 0.2367, 0.4238, 0.1186], ["Mg", 0.5068, 0.1243, 0.992], ["Zn", 0.2415, 0.2475, 0.9133], ["Mg", 0.5276, 0.3958, 0.5037], ["Mg", 0.8409, 0.6728, 0.32], ["Mg", 0.1887, 0.7277, 0.7486], ["O", 0.6763, 0.4385, 0.5724], ["Zn", 0.7088, 0.0252, 0.3511], ["O", 0.0574, 0.9373, 0.2261], ["Zn", 0.4769, 0.6105, 0.6317], ["O", 0.4358, 0.9681, 0.0045], ["O", 0.7731, 0.9094, 0.7859], ["O", 0.5803, 0.9549, 0.2563], ["Mg", 0.4191, 0.3162, 0.7575], ["Mg", 0.943, 0.5789, 0.1284], ["O", 0.339, 0.4999, 0.0142], ["O", 0.4469, 0.0714, 0.4509], ["O", 0.5774, 0.4498, 0.0857], ["Mg", 0.493, 0.9106, 0.4341], ["Mg", 0.1889, 0.0082, 0.3134], ["O", 0.4744, 0.5528, 0.2626], ["Mg", 0.8219, 0.9172, 0.5217], ["Mg", 0.1685, 0.8304, 0.1636], ["O", 0.1826, 0.5951, 0.8562], ["O", 0.726, 0.5595, 0.8979], ["O", 0.8765, 0.4232, 0.077], ["O", 0.7325, 0.341, 0.8062], ["O", 0.6997, 0.631, 0.4057], ["O", 0.0043, 0.6383, 0.284], ["Zn", 0.3425, 0.5454, 0.8305], ["Zn", 0.6499, 0.7811, 0.3756], ["O", 0.2019, 0.2717, 0.0763], ["Mg", 0.076, 0.2176, 0.1859], ["O", 0.227, 0.1087, 0.6466], ["Mg", 0.6823, 0.288, 0.6472], ["Mg", 0.6515, 0.5473, 0.2645], ["O", 0.8882, 0.1508, 0.807], ["Zn", 0.0022, 0.4587, 0.5856], ["Zn", 0.877, 0.5918, 0.8224], ["Zn", 0.5234, 0.1243, 0.5907], ["Zn", 0.4722, 0.3895, 0.9729], ["Mg", 0.6984, 0.7613, 0.7536], ["O", 0.9014, 0.5328, 0.4867], ["O", 0.8677, 0.0371, 0.4032], ["Mg", 0.7505, 0.6005, 0.5644], ["Mg", 0.9023, 0.3227, 0.7889], ["O", 0.0473, 0.8301, 0.7787], ["Mg", 0.7682, 0.9509, 0.9501], ["Zn", 0.0852, 0.0485, 0.5642], ["Mg", 0.9752, 0.7722, 0.6391], ["Zn", 0.4457, 0.9848, 0.1705], ["O", 0.8411, 0.6874, 0.6906], ["O", 0.2515, 0.3447, 0.7654], ["Zn", 0.3065, 0.055, 0.7822], ["O", 0.4398, 0.7367, 0.0422], ["Mg", 0.0031, 0.785, 0.9347], ["O", 0.985, 0.2949, 0.3065], ["Zn", 0.0171, 0.1481, 0.922], ["O", 0.6785, 0.1723, 0.2807], ["Mg", 0.6186, 0.9926, 0.7608], ["O", 0.4475, 0.0261, 0.7047], ["O", 0.6587, 0.9118, 0.4823], ["O", 0.2822, 0.8706, 0.8082], ["O", 0.6409, 0.0607, 0.914], ["O", 0.2369, 0.6518, 0.4118], ["Mg", 0.9401, 0.898, 0.336], ["O", 0.4813, 0.7723, 0.342], ["O", 0.1545, 0.418, 0.5409], ["O", 0.1606, 0.8079, 0.9989], ["Mg", 0.2275, 0.795, 0.4982], ["O", 0.7294, 0.4026, 0.3017], ["O", 0.4598, 0.1615, 0.1602], ["Mg", 0.1807, 0.2679, 0.6284], ["Zn", 0.9658, 0.0042, 0.1067], ["Zn", 0.7018, 0.8785, 0.1671], ["O", 0.0737, 0.2056, 0.5108], ["O", 0.9313, 0.7941, 0.4735], ["Mg", 0.9263, 0.9627, 0.782], ["Zn", 0.726, 0.1942, 0.885], ["O", 0.5023, 0.3213, 0.3515], ["O", 0.0492, 0.3129, 0.8822], ["Zn", 0.0208, 0.3889, 0.0179]]}, "structure_after_r2scan": {"lattice_angstrom": [[11.576, -0.136, -0.069], [-0.136, 12.003, -0.1], [-0.069, -0.1, 11.745]], "sites_fractional": [["Mg", 0.5443, 0.8437, 0.9562], ["O", 0.5538, 0.8339, 0.7934], ["Zn", 0.3113, 0.2004, 0.1801], ["Mg", 0.3214, 0.0135, 0.5486], ["Mg", 0.4158, 0.8516, 0.7064], ["Zn", 0.4639, 0.5812, 0.0972], ["O", 0.1754, 0.9502, 0.4626], ["O", 0.9664, 0.9532, 0.9478], ["O", 0.9406, 0.9971, 0.6224], ["O", 0.4812, 0.4603, 0.8129], ["Mg", 0.641, 0.4955, 0.7615], ["O", 0.9695, 0.4659, 0.7482], ["Zn", 0.3273, 0.8482, 0.9722], ["Mg", 0.1367, 0.3169, 0.3937], ["Mg", 0.753, 0.6642, 0.0179], ["O", 0.6842, 0.2535, 0.0439], ["Zn", 0.7724, 0.1524, 0.1331], ["Mg", 0.2449, 0.5609, 0.556], ["Mg", 0.8467, 0.13, 0.6419], ["O", 0.303, 0.9233, 0.222], ["Zn", 0.9251, 0.189, 0.4259], ["Mg", 0.0209, 0.652, 0.4524], ["O", 0.1795, 0.0914, 0.8915], ["O", 0.6959, 0.8135, 0.0119], ["Zn", 0.8638, 0.3672, 0.2256], ["Mg", 0.1598, 0.5857, 0.2693], ["O", 0.8419, 0.2715, 0.5566], ["Mg", 0.722, 0.4139, 0.9922], ["Zn", 0.1289, 0.4483, 0.8089], ["O", 0.1025, 0.5174, 0.0986], ["Mg", 0.1416, 0.934, 0.8844], ["O", 0.4197, 0.2422, 0.9111], ["O", 0.7908, 0.8302, 0.2913], ["O", 0.2494, 0.6878, 0.1764], ["O", 0.4116, 0.5183, 0.5011], ["Mg", 0.7913, 0.4001, 0.4584], ["O", 0.3334, 0.6494, 0.6914], ["Zn", 0.5206, 0.1589, 0.3353], ["O", 0.1164, 0.6925, 0.5962], ["O", 0.5066, 0.282, 0.6247], ["O", 0.7961, 0.9992, 0.1132], ["Mg", 0.6114, 0.3088, 0.2029], ["O", 0.227, 0.4258, 0.2871], ["O", 0.6803, 0.1189, 0.6599], ["O", 0.3744, 0.856, 0.5452], ["O", 0.7718, 0.6138, 0.1709], ["O", 0.1961, 0.1719, 0.2897], ["O", 0.9222, 0.6587, 0.978], ["Zn", 0.3861, 0.421, 0.3204], ["Mg", 0.3999, 0.6362, 0.383], ["Mg", 0.2058, 0.6316, 0.0202], ["O", 0.6241, 0.6352, 0.6699], ["O", 0.9594, 0.1641, 0.0834], ["Zn", 0.3954, 0.7764, 0.2031], ["Mg", 0.239, 0.4266, 0.1194], ["Mg", 0.5134, 0.1279, 0.9921], ["Zn", 0.2396, 0.2473, 0.9133], ["Mg", 0.5246, 0.3957, 0.5081], ["Mg", 0.8359, 0.6762, 0.3145], ["Mg", 0.1885, 0.7279, 0.7509], ["O", 0.6776, 0.4375, 0.5787], ["Zn", 0.7115, 0.0235, 0.3428], ["O", 0.057, 0.9342, 0.2268], ["Zn", 0.4757, 0.6161, 0.6249], ["O", 0.4395, 0.9689, 0.0045], ["O", 0.7746, 0.9081, 0.7824], ["O", 0.5771, 0.9534, 0.2583], ["Mg", 0.4178, 0.3151, 0.7577], ["Mg", 0.9394, 0.5808, 0.1272], ["O", 0.3387, 0.5012, 0.0108], ["O", 0.4479, 0.0708, 0.4493], ["O", 0.5772, 0.4467, 0.0853], ["Mg", 0.4923, 0.9119, 0.4269], ["Mg", 0.1914, 0.0118, 0.3122], ["O", 0.471, 0.5504, 0.2596], ["Mg", 0.8214, 0.9194, 0.5236], ["Mg", 0.1688, 0.829, 0.167], ["O", 0.1844, 0.5961, 0.8563], ["O", 0.7256, 0.5537, 0.8955], ["O", 0.8751, 0.425, 0.0765], ["O", 0.7341, 0.3372, 0.8102], ["O", 0.6999, 0.6282, 0.4053], ["O", 0.9999, 0.6406, 0.2832], ["Zn", 0.3473, 0.5508, 0.8302], ["Zn", 0.6501, 0.7763, 0.3856], ["O", 0.2039, 0.2748, 0.0778], ["Mg", 0.0756, 0.2213, 0.1849], ["O", 0.23, 0.1104, 0.6462], ["Mg", 0.6844, 0.2875, 0.649], ["Mg", 0.6483, 0.5417, 0.2619], ["O", 0.8917, 0.1523, 0.8071], ["Zn", 0.0002, 0.4532, 0.5881], ["Zn", 0.8791, 0.5872, 0.824], ["Zn", 0.5249, 0.1237, 0.5922], ["Zn", 0.4682, 0.3902, 0.9716], ["Mg", 0.6991, 0.7611, 0.7516], ["O", 0.9026, 0.5295, 0.4894], ["O", 0.8693, 0.0351, 0.4034], ["Mg", 0.7537, 0.5987, 0.5641], ["Mg", 0.9054, 0.3214, 0.7946], ["O", 0.0459, 0.8326, 0.7804], ["Mg", 0.7717, 0.9512, 0.951], ["Zn", 0.0858, 0.0493, 0.5599], ["Mg", 0.9736, 0.7698, 0.6414], ["Zn", 0.4457, 0.994, 0.1694], ["O", 0.8431, 0.6823, 0.6957], ["O", 0.249, 0.3405, 0.766], ["Zn", 0.3072, 0.0556, 0.7831], ["O", 0.4407, 0.7369, 0.0407], ["Mg", 0.9978, 0.7888, 0.9346], ["O", 0.9837, 0.2961, 0.3057], ["Zn", 0.0163, 0.1488, 0.9272], ["O", 0.6855, 0.1729, 0.2815], ["Mg", 0.6212, 0.9902, 0.7576], ["O", 0.4481, 0.0243, 0.703], ["O", 0.6571, 0.9098, 0.4852], ["O", 0.2824, 0.872, 0.8094], ["O", 0.6443, 0.0575, 0.9123], ["O", 0.2297, 0.6508, 0.4126], ["Mg", 0.9412, 0.8963, 0.3398], ["O", 0.4816, 0.7687, 0.3432], ["O", 0.1549, 0.4155, 0.5445], ["O", 0.1599, 0.8089, 0.0008], ["Mg", 0.2234, 0.7956, 0.4966], ["O", 0.7279, 0.403, 0.3011], ["O", 0.4644, 0.1658, 0.1608], ["Mg", 0.1801, 0.2655, 0.6276], ["Zn", 0.9626, 0.0003, 0.1118], ["Zn", 0.6972, 0.8753, 0.1663], ["O", 0.0749, 0.2033, 0.5069], ["O", 0.9283, 0.7933, 0.4764], ["Mg", 0.9291, 0.965, 0.7808], ["Zn", 0.7271, 0.1906, 0.8815], ["O", 0.5023, 0.3216, 0.3536], ["O", 0.0518, 0.3129, 0.8895], ["Zn", 0.0214, 0.3967, 0.0183]]}, "notes_on_the_results": {"known_limit": "Against 12 measured cases on GaN and SiC, ten of this method's conduction edges were within about 0.8 eV, as often high as low. MgO's was about 3 eV too low, and that of an oxide of Al and Ti 1.5 eV too high. So a change in the barrier for electrons between insulators was no better than predicting none. "}, "run_times": ["r²SCAN and HSE06 on the channel's crystal in our DFT code (4 atoms): 11 s on 16 vCPUs (Intel Xeon).", "melt, quench and vibrations of the glass with PET-MAD, 6 runs (136 atoms): 2,930 to 3,295 s each on 4 vCPUs (AMD EPYC).", "r²SCAN relaxation of the glass in our DFT code, 6 runs (136 atoms): 118 to 1,171 s each on 16 vCPUs (AMD EPYC, Intel Xeon).", "levels of the glass in our DFT code, once with HSE06 and twice with dielectric-dependent PBE0, 6 runs (136 atoms): 451 to 998 s each on 16 vCPUs (AMD EPYC, Intel Xeon).", "melt and quench of the insulator on the channel with PET-MAD, 10 runs (317 atoms): 725 to 1,928 s each on 16 vCPUs (AMD EPYC, Intel Xeon).", "r²SCAN relaxation of the stack in our DFT code, 10 runs (407 atoms): 413 to 1,009 s each on 16 vCPUs (AMD EPYC, Intel Xeon)."]}